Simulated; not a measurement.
{"step": "cyclo[C(CH2CH3)(O)CCCCH]* → CH3CH2C(C)(O)CHCC*", "face": "Ru(10-15)", "about": "Part of a network of reactions for the thermal atomic layer deposition of Ru on itself. The slab was cut from the crystal at rev-vdW-DF2's lattice (a = 2.711, c = 4.276 Å), and is 7.2 Å thick, with its lowest 50% of atoms held. It has narrow (0001) terraces, between steps of both close-packed sorts. In rev-vdW-DF2's tests of this slab with Cl, CO and an adatom, a finer k-mesh than the energies' moved an energy of adsorption by up to 0.01 eV (0.6%), a wider cell (where the site was the same) by 0.01 eV (0.6%), and more held layers by 0.13 eV (7.0%), where the percentages are of those energies' mean size.", "method": "Plane-wave PAW DFT in our DFT code. rev-vdW-DF2 made the structures and vibrations, from starts that learned potentials proposed, and r²SCAN+rVV10, optB88-vdW and RPBE are single points on those structures. optB88-vdW is close kin to rev-vdW-DF2, so their agreement shows little, and RPBE has no dispersion, so it binds large fragments too weakly. A star marks what is adsorbed. Each fragment is alone in its cell on a clean face, where a film that grows is crowded and rough. Energies are electronic, with no zero-point energy unless they say so. The slab is Ru80, with its lowest 40 atoms held, in a cell of 1.35 nm² by 25 Å, with a dipole correction. Its k-mesh is 2×2 shifted for structures and 3×3 for energies, which are extrapolated from a Gaussian smearing of 0.2 eV. Each energy had a search for lower electronic states. rev-vdW-DF2's also tested for a magnet, and the other methods have spin only where it found one. Wavenumbers are with the slab held still, so by the reduced mass the stretch of a bond to one of its atoms is too low, by up to about half where that atom is much the lighter. Reactants and products are each at their lowest found, and apart, from runs that aren't among those timed here. Atoms count as bonded within 1.22 times the sum of their covalent radii plus 0.1 Å, and hollows of different stacking aren't told apart.", "search": "The learned potential PET-MAD began 18 scans and 40 guesses with the bonds half made, and refined the lowest, which it also tried at 24 other places. Another learned potential climbed from 32 copies of the lowest tops. DFT tried 3 of the lowest paths, and a lower one may exist. Moves between sites and conformers are taken to be faster than the step. One calculator jumped between all these structures, which is the likely cause of any warning on its trajectory's energy.", "known_errors": ["Against 15 barriers of small molecules on Ru, Rh, Ir and NiAl, derived from measurements (three are those of functionals that match molecular beams, one of them RPBE), the mean absolute error was 0.41 eV (46% of the mean size) in rev-vdW-DF2, 0.50 (55%) in r²SCAN+rVV10, 0.35 (39%) in optB88-vdW and 0.16 (18%) in RPBE. On average rev-vdW-DF2 put the 7 from the gas 0.56 eV (77%) too low, the 5 splittings on the surface 0.29 eV (31%) too low and the 3 recombinations 0.28 eV (22%) too high. In rev-vdW-DF2, 29 differences between them of over 0.2 eV (0.87 on average) were 58% off, and 86% had the right sign. So rev-vdW-DF2 missed our pass mark (0.2 eV and 25%, with differences under 50% off and 85% right in sign). RPBE met it. Trends between faces are barely tested. No measured case had a halogen, a precursor or a large ligand, or was on Mo or a silicide.", "A random 162 steps were searched again on PET-MAD alone, about three times as hard and from another seed. In rev-vdW-DF2 its top was over 0.1 eV lower (about 14% of a typical barrier) in 24, and that much higher in 11. Only 10 of the lower ones were converged saddles that lead to the products, and those were at most 0.5 eV lower.", "As a test of the program alone, VASP made r²SCAN+rVV10 single points on the same structures for 1099 steps of smaller fragments without spin. Its barriers differed from our DFT code's by a mean 0.004 eV (0.6% of their mean size), and by at most 0.03."], "outcome": "The top is a saddle that was converged on DFT's forces, with a negative curvature along its mode. DFT relaxations from its two sides gave the structures before and after it. Those could stop at 0.05 eV/Å, so either may be a shelf and no true minimum.", "top_above_the_reactants_eV": {"rev-vdW-DF2": 0.27, "r²SCAN+rVV10": 0.29, "optB88-vdW": 0.27, "RPBE": 0.28, "range": "0.02 eV, 7% of their mean size (0.02 eV without RPBE)"}, "reaction_energy_eV": {"rev-vdW-DF2": -1.02, "r²SCAN+rVV10": -1.08, "optB88-vdW": -1.02, "RPBE": -1.02, "range": "0.06 eV, 6% of their mean size (0.06 eV without RPBE)", "signs": "agree"}, "rates": {"about": "By transition-state theory, at kT/h over the highest in free energy of the top and the two sides, with no tunnelling, diffusion or count of equivalent paths. Where two fragments meet, a constant is per site, and is to be multiplied by both coverages. The adsorbate's atoms vibrate harmonically on a rigid slab, with imaginary modes and those under 50 cm⁻¹ raised to that, which understates the entropy of what is loosely bound.", "°C": [200, 300, 400], "forward": {"rev-vdW-DF2_zero_point_change_to_the_top_eV": -0.05, "rev-vdW-DF2_prefactor_over_the_top_at_300_°C_per_s": "9.9e+12", "log10_rate_constant_per_s": {"rev-vdW-DF2": [10.6, 11.0, 11.4], "r²SCAN+rVV10": [10.4, 10.9, 11.3], "optB88-vdW": [10.5, 11.0, 11.4], "RPBE": [10.4, 10.9, 11.3], "range": [0.2, 0.1, 0.1], "range_without_RPBE": [0.2, 0.1, 0.1]}}, "backward": {"rev-vdW-DF2_zero_point_change_to_the_top_eV": -0.02, "rev-vdW-DF2_prefactor_over_the_top_at_300_°C_per_s": "9.5e+12", "log10_rate_constant_per_s": {"rev-vdW-DF2": [-0.6, 1.8, 3.5], "r²SCAN+rVV10": [-1.4, 1.2, 2.9], "optB88-vdW": [-0.6, 1.8, 3.5], "RPBE": [-0.7, 1.7, 3.4], "range": [0.8, 0.6, 0.6], "range_without_RPBE": [0.8, 0.6, 0.6]}}}, "in_rev-vdW-DF2": {"apart": {"cyclo[C(CH2CH3)(O)CCCCH]*": "O to 2 Ru; C to 3 Ru (×2); C to 2 Ru; C to 1 Ru", "CH3CH2C(C)(O)CHCC*": "C to 3 Ru (×2); C to 2 Ru; C to 1 Ru; O to 1 Ru"}, "along_the_path": {"before": {"eV_against_the_top_on_the_structures_mesh": -0.28, "parting_C10–C11_Å": 1.49, "bonded": "O to 2 Ru; C to 3 Ru (×2); C to 2 Ru; C to 1 Ru"}, "top": {"eV_against_the_top_on_the_structures_mesh": 0.0, "parting_C10–C11_Å": 1.93, "bonded": "O to 2 Ru; C to 3 Ru (×2); C to 2 Ru; C to 1 Ru"}, "after": {"eV_against_the_top_on_the_structures_mesh": -0.08, "parting_C10–C11_Å": 2.28, "bonded": "O to 2 Ru; C to 3 Ru (×2); C to 2 Ru; C to 1 Ru"}}, "at_the_top": {"bonds_to_the_slab_Å": {"O9–Ru(s)": [2.06, 2.24], "C10–Ru(s)": [1.96, 2.09, 2.25], "C11–Ru(s)": [2.06, 2.07, 2.1], "C12–Ru(s)": [2.11, 2.21], "C13–Ru(s)": [2.13]}, "own_bonds_Å": {"C1–C5": 1.53, "C5–C8": 1.53, "C8–O9": 1.5, "C8–C10": 1.52, "C10–C11": 1.93, "C11–C12": 1.44, "C8–C13": 1.53, "C12–C13": 1.45}, "bader_charge_e": -1.62, "bader_charges_e": {"C1": 0.02, "C5": 0.06, "C8": 0.42, "O9": -0.91, "C10": -0.43, "C11": -0.44, "C12": -0.26, "C13": -0.14}, "work_function_eV": {"clean": 4.87, "with_it": 4.63}, "d_band_centre_of_the_bonded_atoms_when_clean_eV": -1.45, "largest_move_of_a_slab_atom_Å": 0.24, "wavenumbers_cm-1": "193i 74 102 155 201 202 241 274 339 373 407 452 457 499 523 581 599 676 753 770 783 861 932 975 1001 1040 1107 1132 1196 1243 1264 1292 1361 1422 1442 1450 2928 2938 2967 3002 3015 3035", "structure_Å": "C1 0.00 0.00 3.36; H2 -0.45 -0.37 4.29; H3 0.65 0.85 3.61; H4 -0.81 0.38 2.72; C5 0.78 -1.11 2.66; H6 1.57 -1.51 3.31; H7 0.11 -1.95 2.41; C8 1.44 -0.65 1.36; O9 2.06 -1.88 0.77; C10 0.46 -0.18 0.30; C11 1.00 1.65 0.03; C12 2.16 1.69 0.86; C13 2.48 0.46 1.57; H14 3.07 0.45 2.49; Ru(s) 1.62 -2.42 -1.36; Ru(s) 3.90 -2.13 -0.12; Ru(s) 1.41 0.27 -1.51; Ru(s) -0.97 1.36 -0.52; Ru(s) -0.79 -1.31 -0.70; Ru(s) 1.08 3.03 -1.50; Ru(s) 3.33 3.18 -0.06; Ru(s) 3.76 0.52 -0.13"}}, "run_times": ["a search for a fragment's poses with the learned potential PET-MAD (94 atoms): 701 s on 16 vCPUs (AMD EPYC).", "a search for a step's saddles with the learned potential PET-MAD (94 atoms): 568 s on 16 vCPUs (AMD EPYC).", "rev-vdW-DF2 search for a saddle and its ends in our DFT code, with the learned potential PET-MAD choosing the steps (94 atoms): 1,108 s on 16 vCPUs (AMD EPYC).", "rev-vdW-DF2 relaxation of a slab in our DFT code (80 atoms): 45 s on 16 vCPUs (AMD EPYC).", "rev-vdW-DF2 single point on a slab in our DFT code, with a search for lower electronic states, 3 runs (80 to 94 atoms): 31 to 493 s each on 16 vCPUs (AMD EPYC).", "r²SCAN+rVV10 single point on a slab in our DFT code, with a search for lower electronic states, 2 runs (80 to 94 atoms): 170 to 380 s each on 16 vCPUs (AMD EPYC).", "optB88-vdW single point on a slab in our DFT code, with a search for lower electronic states, 2 runs (80 to 94 atoms): 45 to 248 s each on 16 vCPUs (AMD EPYC, Intel Xeon).", "RPBE single point on a slab in our DFT code, with a search for lower electronic states, 2 runs (80 to 94 atoms): 39 to 106 s each on 16 vCPUs (AMD EPYC, Intel Xeon).", "searches for saddles and their ends with a learned potential, and not DFT (94 atoms): 21 s on one shared H100.", "rev-vdW-DF2 force constants of an adsorbate by finite differences in our DFT code, 3 runs (94 atoms): 855 to 1,095 s each on 16 vCPUs (AMD EPYC, Intel Xeon)."]}